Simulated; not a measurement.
{"material": "amorphous Mg₀.₇Hf₀.₃O₁.₃ on GaN", "family": "amorphous insulators on GaN and silicon carbide", "design": {"channel": "GaN", "host": "Mg", "guest": "Hf", "share": 0.3, "nitrogen": 0}, "what": "one cell of amorphous Mg₀.₇Hf₀.₃O₁.₃", "formula": "Hf15Mg35O65", "method": "Quenched from the melt with the learned potential PET-MAD, which also gave the vibrations, and relaxed with its cell in r²SCAN (our DFT code). The gap with vibrations is from one snapshot, so its difference from the gap at rest is noisy. A gap is at Γ. It passes over one filled level for every 20 anions, and up to as many empty ones that are spread over fewer than ten atoms. The optical permittivity is from r²SCAN in VASP.", "check_against_measurements": {"summary": "Barriers for holes were compared with 18 photoemission values from three groups, mostly of simple oxides on GaN. A change of insulator within one group's values was 0.63 eV off, against 1.03 eV for predicting no change, but among the metal oxides alone it was hardly better than predicting no change. Barriers for electrons failed the same check (1.6 eV off, no better than no change), and oxynitrides, the interface's own dipole and the other properties are unchecked.", "properties": {"barrier for holes": {"bar": "missed, with an error in a change of 0.63 eV, where 0.5 was allowed and predicting no change gives 1.03", "least_change_taken_as_resolved": "0.65 eV"}}, "failed": {"barrier for electrons": "an error in a change of 1.63 eV, against a bar of 0.50 and 1.60 for predicting no change"}}, "known_limit": "Against 12 measured cases on GaN and SiC, ten of this method's conduction edges were within about 0.8 eV, as often high as low. MgO's was about 3 eV too low, and that of an oxide of Al and Ti 1.5 eV too high. So a change in the barrier for electrons between insulators was no better than predicting none.", "caveats": ["By our own rule, a cell is partly crystallised if its cations' strongest Bragg peak is over half a perfect crystal's. Glassy ones have 0.15 to 0.4 of it, and some lie between.", "The hybrid's gaps of these glasses can miss those of real films by about 2 eV either way. Silica's is 9.9 eV against a measured 8.9 (Afanas'ev and Stesmans, 2000), and MgO's barriers on GaN are 2.3 eV for holes and 0.1 for electrons, against a measured 1.2 and 2.8 (Supardan and colleagues, 2019)."], "quench_ps": 14.7, "partly_crystallised": false, "density_g_cm3": 5.47, "optical_permittivity_zz": 3.288, "gap_ev": {"r2scan": 4.086, "hse06": 5.06, "dielectric_dependent_pbe0": 6.299, "dielectric_dependent_pbe0_with_vibrations": 6.05}, "cations": {"Hf": {"anions_around": 5.933, "median_bond_angstrom": 2.081}, "Mg": {"anions_around": 4.743, "median_bond_angstrom": 2.029}}, "largest_force_left_ev_angstrom": 0.035, "structure_from_learned_potential": {"lattice_angstrom": [[11.169, 0.0, 0.0], [0.0, 11.169, 0.0], [0.0, 0.0, 11.169]], "sites_fractional": [["O", 0.3746, 0.8981, 0.4777], ["O", 0.7636, 0.7235, 0.7049], ["Mg", 0.2549, 0.2997, 0.2209], ["O", 0.1795, 0.3712, 0.5671], ["Mg", 0.1919, 0.1236, 0.7183], ["Mg", 0.8231, 0.8165, 0.8542], ["Hf", 0.0499, 0.922, 0.862], ["Mg", 0.7397, 0.7891, 0.5359], ["O", 0.1065, 0.34, 0.3211], ["Mg", 0.1247, 0.2324, 0.4653], ["O", 0.283, 0.6766, 0.0687], ["Mg", 0.9238, 0.6493, 0.6879], ["Mg", 0.3267, 0.4234, 0.4829], ["O", 0.8898, 0.2232, 0.0733], ["Hf", 0.617, 0.4863, 0.9065], ["Mg", 0.2348, 0.0435, 0.0598], ["Hf", 0.5215, 0.0117, 0.9097], ["O", 0.0556, 0.7014, 0.5636], ["O", 0.0599, 0.1071, 0.8446], ["Hf", 0.5816, 0.7666, 0.7525], ["O", 0.3951, 0.7337, 0.3295], ["Hf", 0.987, 0.2425, 0.2293], ["O", 0.2081, 0.4678, 0.1445], ["Mg", 0.6906, 0.2548, 0.7571], ["O", 0.9062, 0.956, 0.7205], ["O", 0.99, 0.4892, 0.6917], ["Mg", 0.6133, 0.7779, 0.0249], ["Mg", 0.6275, 0.0463, 0.6111], ["O", 0.2502, 0.5697, 0.4307], ["O", 0.6507, 0.6719, 0.4394], ["O", 0.493, 0.5775, 0.1738], ["O", 0.5955, 0.8737, 0.5993], ["O", 0.478, 0.0247, 0.2745], ["Hf", 0.8443, 0.839, 0.1403], ["O", 0.274, 0.2655, 0.7892], ["O", 0.6962, 0.4897, 0.2267], ["O", 0.6765, 0.4275, 0.7496], ["O", 0.185, 0.8899, 0.9712], ["O", 0.0012, 0.8666, 0.2297], ["Mg", 0.1394, 0.0016, 0.3087], ["Mg", 0.1438, 0.7909, 0.1308], ["Mg", 0.392, 0.525, 0.7373], ["Mg", 0.8784, 0.5893, 0.0762], ["Mg", 0.6362, 0.6587, 0.2671], ["O", 0.968, 0.55, 0.4061], ["O", 0.002, 0.7533, 0.8089], ["O", 0.8841, 0.8569, 0.4661], ["O", 0.3006, 0.735, 0.615], ["Mg", 0.9017, 0.4212, 0.8276], ["O", 0.8067, 0.0063, 0.1994], ["Mg", 0.074, 0.5043, 0.2607], ["Mg", 0.8738, 0.0052, 0.3644], ["Mg", 0.6463, 0.9832, 0.2624], ["O", 0.5272, 0.1693, 0.5169], ["O", 0.6594, 0.8892, 0.8717], ["O", 0.6594, 0.8188, 0.1949], ["O", 0.442, 0.4038, 0.6106], ["O", 0.257, 0.1508, 0.3654], ["Mg", 0.0257, 0.8939, 0.5865], ["Hf", 0.2488, 0.7537, 0.4483], ["O", 0.3989, 0.2912, 0.1163], ["Mg", 0.7875, 0.3652, 0.0863], ["O", 0.8585, 0.6823, 0.2471], ["Mg", 0.0335, 0.2348, 0.964], ["O", 0.0094, 0.1107, 0.3467], ["O", 0.4677, 0.877, 0.0414], ["O", 0.7603, 0.17, 0.6141], ["O", 0.7105, 0.0456, 0.4174], ["Mg", 0.4183, 0.2359, 0.6733], ["O", 0.1203, 0.8803, 0.4348], ["O", 0.804, 0.4837, 0.958], ["O", 0.8398, 0.2828, 0.3433], ["Mg", 0.8, 0.0794, 0.0393], ["Hf", 0.3949, 0.0705, 0.4379], ["O", 0.5642, 0.6594, 0.9023], ["O", 0.7003, 0.4052, 0.4776], ["Hf", 0.917, 0.131, 0.7037], ["O", 0.4498, 0.4308, 0.877], ["O", 0.2452, 0.9307, 0.195], ["O", 0.0715, 0.4017, 0.9146], ["Mg", 0.373, 0.2817, 0.9366], ["Mg", 0.3428, 0.7986, 0.9518], ["Hf", 0.5282, 0.397, 0.1947], ["Mg", 0.4997, 0.7483, 0.4973], ["Hf", 0.6827, 0.2249, 0.4311], ["Hf", 0.8179, 0.4637, 0.3508], ["Hf", 0.9872, 0.7397, 0.3687], ["O", 0.8573, 0.2484, 0.8262], ["O", 0.1315, 0.1871, 0.1153], ["O", 0.0408, 0.6492, 0.0499], ["Mg", 0.084, 0.5157, 0.535], ["Hf", 0.3248, 0.5858, 0.2408], ["O", 0.4284, 0.8698, 0.8024], ["O", 0.1444, 0.6828, 0.2809], ["Mg", 0.1603, 0.713, 0.7181], ["O", 0.902, 0.9364, 0.9804], ["O", 0.6179, 0.3607, 0.0389], ["O", 0.3308, 0.0872, 0.6157], ["O", 0.5943, 0.2471, 0.2756], ["O", 0.3817, 0.4187, 0.3118], ["Hf", 0.165, 0.5478, 0.9862], ["Mg", 0.6005, 0.4893, 0.5948], ["O", 0.514, 0.6341, 0.653], ["O", 0.9249, 0.4357, 0.1887], ["O", 0.1589, 0.9161, 0.7124], ["Mg", 0.1543, 0.3978, 0.7463], ["O", 0.3813, 0.1025, 0.9808], ["O", 0.6259, 0.0825, 0.0373], ["Mg", 0.4943, 0.1443, 0.1386], ["Mg", 0.3305, 0.9105, 0.6579], ["Mg", 0.4085, 0.8746, 0.2091], ["O", 0.7879, 0.7287, 0.01], ["O", 0.2306, 0.5741, 0.811], ["O", 0.5579, 0.134, 0.7693], ["O", 0.0556, 0.1434, 0.5999]]}, "structure_after_r2scan": {"lattice_angstrom": [[11.354, -0.122, 0.281], [-0.122, 11.033, 0.148], [0.281, 0.148, 11.08]], "sites_fractional": [["O", 0.3738, 0.905, 0.4764], ["O", 0.7649, 0.7203, 0.7044], ["Mg", 0.2528, 0.2987, 0.2251], ["O", 0.1723, 0.356, 0.5718], ["Mg", 0.1881, 0.1364, 0.7091], ["Mg", 0.825, 0.8176, 0.8544], ["Hf", 0.0528, 0.9181, 0.8634], ["Mg", 0.7347, 0.7795, 0.5324], ["O", 0.098, 0.3423, 0.3203], ["Mg", 0.1173, 0.2266, 0.4601], ["O", 0.2822, 0.677, 0.0651], ["Mg", 0.9255, 0.6481, 0.6913], ["Mg", 0.3214, 0.4207, 0.4875], ["O", 0.8969, 0.2272, 0.0692], ["Hf", 0.6199, 0.4818, 0.8999], ["Mg", 0.242, 0.0445, 0.0576], ["Hf", 0.5323, 0.0126, 0.9123], ["O", 0.0613, 0.7007, 0.5612], ["O", 0.0565, 0.1082, 0.8375], ["Hf", 0.5873, 0.7677, 0.7588], ["O", 0.3903, 0.7354, 0.3277], ["Hf", 0.9838, 0.2454, 0.2273], ["O", 0.2094, 0.4655, 0.1447], ["Mg", 0.6949, 0.2548, 0.7435], ["O", 0.9068, 0.9487, 0.728], ["O", 0.9967, 0.4883, 0.6969], ["Mg", 0.6145, 0.7715, 0.0343], ["Mg", 0.6278, 0.0441, 0.6005], ["O", 0.2448, 0.5676, 0.4365], ["O", 0.634, 0.6585, 0.4505], ["O", 0.4908, 0.5848, 0.1723], ["O", 0.5971, 0.8698, 0.5972], ["O", 0.4785, 0.0313, 0.2721], ["Hf", 0.8444, 0.8362, 0.1476], ["O", 0.2727, 0.2674, 0.7968], ["O", 0.6906, 0.4942, 0.2228], ["O", 0.6687, 0.4259, 0.7389], ["O", 0.1875, 0.8953, 0.9685], ["O", 0.0028, 0.8622, 0.226], ["Mg", 0.1377, 0.008, 0.3011], ["Mg", 0.1461, 0.7915, 0.1315], ["Mg", 0.3931, 0.5204, 0.7423], ["Mg", 0.881, 0.5871, 0.063], ["Mg", 0.6219, 0.6584, 0.2757], ["O", 0.966, 0.5474, 0.4105], ["O", 0.0011, 0.7473, 0.8151], ["O", 0.8834, 0.8564, 0.4693], ["O", 0.3067, 0.7335, 0.6125], ["Mg", 0.912, 0.41, 0.8359], ["O", 0.8116, 0.0066, 0.1997], ["Mg", 0.069, 0.5091, 0.2547], ["Mg", 0.8651, 0.0074, 0.3686], ["Mg", 0.6454, 0.9906, 0.2545], ["O", 0.5258, 0.1717, 0.5163], ["O", 0.6655, 0.8912, 0.8725], ["O", 0.6586, 0.8197, 0.2021], ["O", 0.4372, 0.4073, 0.6079], ["O", 0.2551, 0.1545, 0.3632], ["Mg", 0.032, 0.9121, 0.5833], ["Hf", 0.2462, 0.7561, 0.4495], ["O", 0.3975, 0.2938, 0.1191], ["Mg", 0.783, 0.3618, 0.0881], ["O", 0.8521, 0.679, 0.2665], ["Mg", 0.0494, 0.2278, 0.9664], ["O", 0.0041, 0.1109, 0.3456], ["O", 0.4724, 0.8734, 0.0437], ["O", 0.7678, 0.1628, 0.6061], ["O", 0.7026, 0.0476, 0.4133], ["Mg", 0.4241, 0.2348, 0.6745], ["O", 0.122, 0.8835, 0.4295], ["O", 0.8038, 0.4814, 0.9511], ["O", 0.8334, 0.2871, 0.3296], ["Mg", 0.8077, 0.0812, 0.0337], ["Hf", 0.3929, 0.079, 0.4355], ["O", 0.577, 0.6561, 0.9094], ["O", 0.7027, 0.4067, 0.4755], ["Hf", 0.9135, 0.1235, 0.7024], ["O", 0.4511, 0.4324, 0.8828], ["O", 0.2483, 0.9307, 0.1935], ["O", 0.0722, 0.3998, 0.9203], ["Mg", 0.3709, 0.2827, 0.9408], ["Mg", 0.3458, 0.8062, 0.9544], ["Hf", 0.524, 0.4025, 0.1931], ["Mg", 0.4874, 0.7463, 0.5167], ["Hf", 0.6802, 0.2305, 0.4233], ["Hf", 0.8151, 0.4785, 0.3416], ["Hf", 0.9896, 0.7407, 0.3742], ["O", 0.849, 0.2415, 0.8216], ["O", 0.1351, 0.1819, 0.1161], ["O", 0.0445, 0.6467, 0.0562], ["Mg", 0.0826, 0.5075, 0.5325], ["Hf", 0.3211, 0.5869, 0.2413], ["O", 0.4346, 0.8736, 0.8036], ["O", 0.1462, 0.6817, 0.2832], ["Mg", 0.1592, 0.7102, 0.7157], ["O", 0.9054, 0.935, 0.9827], ["O", 0.6171, 0.3561, 0.0386], ["O", 0.3286, 0.0927, 0.6162], ["O", 0.591, 0.2534, 0.2739], ["O", 0.3762, 0.4197, 0.3135], ["Hf", 0.1676, 0.5475, 0.9881], ["Mg", 0.5978, 0.4995, 0.585], ["O", 0.5128, 0.6354, 0.6688], ["O", 0.923, 0.4442, 0.1823], ["O", 0.16, 0.9088, 0.7094], ["Mg", 0.1571, 0.4016, 0.7507], ["O", 0.3929, 0.1044, 0.9834], ["O", 0.6337, 0.081, 0.0405], ["Mg", 0.4996, 0.1529, 0.1337], ["Mg", 0.3324, 0.9134, 0.6619], ["Mg", 0.4086, 0.8812, 0.2119], ["O", 0.7895, 0.7279, 0.0174], ["O", 0.2312, 0.5697, 0.8087], ["O", 0.5608, 0.1336, 0.7643], ["O", 0.0529, 0.1177, 0.5909]]}, "run_times": ["r²SCAN and HSE06 on the channel's crystal in our DFT code (4 atoms): 11 s on 16 vCPUs (Intel Xeon).", "melt, quench and vibrations of the glass with PET-MAD, 6 runs (115 atoms): 2,476 to 5,601 s each on 4 vCPUs (AMD EPYC).", "r²SCAN relaxation of the glass in our DFT code, 6 runs (115 atoms): 113 to 581 s each on 16 vCPUs (AMD EPYC, Intel Xeon).", "levels of the glass in our DFT code, once with HSE06 and twice with dielectric-dependent PBE0, 6 runs (115 atoms): 352 to 670 s each on 16 vCPUs (AMD EPYC, Intel Xeon).", "melt and quench of the insulator on the channel with PET-MAD, 10 runs (299 atoms): 1,377 to 2,614 s each on 16 vCPUs (AMD EPYC).", "r²SCAN relaxation of the stack in our DFT code, 10 runs (389 atoms): 433 to 811 s each on 16 vCPUs (AMD EPYC, Intel Xeon)."]}